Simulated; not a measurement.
{"formula": "RbMnSe2", "space_group": "I-4m2", "property": "magnetocrystalline anisotropy and orbital moments", "method": {"name": "r²SCAN with spin–orbit coupling, in the projected form, by second variation, summed by tetrahedra", "program": "dft", "known_error": "On 20 ferromagnetic metals in our tests, given their measured structures and orders, it had the measured easy direction for 16 and the anisotropy constant within a factor of two for 10, but another order can reverse its sign. r²SCAN has no unique form for spins that can tilt. On 60 random magnets with small cells, in the DFT code but with smearing, older PAW data and coarser k-meshes, the spin–orbit part in its multicollinear form, which we trust less, differed from the projected form's by a median of 21%, and had the other sign for 6. In the projected form, second variation came within 10% of self-consistent runs for 56 of the 58 of those that had both."}, "notes": ["The anisotropy is for 0 K, and includes the dipolar energy. We haven't tested the orbital moments against measurements.", "The remaining notes are on the crystal's structure and ground state.", "A real form can lie above another if it is made at high pressure or temperature. DFT can also misrank two forms, as r²SCAN puts rutile above anatase, and hcp Co above bcc.", "Without a U, r²SCAN+rVV10 can turn an insulating sulfide or selenide with moments into a metal, as r²SCAN did GaV₄S₈ in our tests, though most such metals had no gap in HSE06 either.", "r²SCAN+rVV10 can give a metal moments that are too large, or that the real one lacks, and can choose the wrong order."], "caution": "The crystal's structure or ground state is in some doubt; see the notes after the results.", "structure": {"cell": {"a": 3.929, "c": 14.347}, "sites": [["Rb", "2a", 0, 0, 0], ["Mn", "2c", 0, 0.5, 0.25], ["Se", "4e", 0, 0, 0.3516]], "relaxed_in": "r²SCAN+rVV10", "starting_structure": "a calculated one from the Materials Project"}, "values": {"anisotropy_constant_MJ_per_m3": -1.1, "anisotropy_energy_meV_per_magnetic_atom": -0.76, "easy_plane_at_right_angles_to": "c", "direction_is_clear_of_the_k_point_error": true, "field_that_turns_it_out_of_the_plane_T": 6.6, "spin_magnetisation_T": 0.42, "orbital_moments_μB": {"spins along c": {"Mn": 0.03, "Se": 0.023}, "spins along a": {"Mn": 0.027, "Se": 0.028}}}, "ground_state": {"method": "r²SCAN+rVV10", "program": "dft", "energy_above_hull_meV_per_atom": 130, "magnetic_order": "ferromagnetic"}, "notes_on_the_results": {"notes": ["Spin–orbit coupling is added to the collinear state by second variation. In r²SCAN the spin moments within atomic spheres are Mn 3.92, Se −0.12 μB.", "The spins lie in the plane at right angles to c. Along c they cost 0.76 meV per magnetic atom more, so K = −1.10 MJ/m³, to within about 0.06 from the k-points and how they are summed.", "In meV per magnetic atom, the energy along a less that along c is made of −0.68 from spin–orbit coupling in second variation with smearing, −0.03 from removing the smearing and −0.05 from the dipolar fields between the atoms (without a sample's shape). Half the change in each element's spin–orbit energy is Rb +0.00, Mn +0.04, Se −0.69. That splits what two elements cause together equally between them, and would add up to the first part if second order were exact.", "Orbital moments are means over a site's atoms, projected on orthogonalised (Löwdin) atomic orbitals, in second variation, and positive where parallel to the atom's spin.", "As a magnet it has no easy axis, and so no magnetic hardness.", "The dipolar part is summed over the spin density of the run without spin–orbit coupling. It leaves out each atom's field on itself, taking an atom to be all the points that lie nearest to it.", "In its projected form, r²SCAN sees the spin density only along the direction that is being tested, so a tilt of the spins away from that direction has no exchange field.", "The finest k-mesh has 13,824 points. The directions' energies are summed on it by tetrahedra, which have no smearing but converge more slowly with the k-mesh. The density, the spin and orbital moments and the elements' shares have a Gaussian smearing of 0.1 eV. The PAW data and the cutoff, of 528 eV, are the defaults of the DFT code.", "The remaining notes are on the crystal's structure and ground state.", "Another structure of this formula, one built by analogy with a form of RbFeSe₂, in space group C2/c, lies 46 meV per atom below the crystal.", "The Mn ions lie on a symmetry axis and, by a rough count from the net moment, may have their d level partly filled, and no run started from a Jahn–Teller distortion that alternates from ion to ion. So r²SCAN+rVV10 could have missed a gap that needs such a distortion, or an order of the orbitals or charges."]}, "run_times": {"this_property": ["r²SCAN single point (4 atoms, 512 k-points, spin-polarised): 20 s on 4 vCPUs (Intel Xeon).", "NumPy and SciPy, dipolar sum over the spin density: 2 s on 4 vCPUs (Intel Xeon).", "r²SCAN single point with force-theorem magnetic anisotropy, continued from the converged state, 3 runs (4 atoms, 512 k-points, spin-polarised): from 41 s to 4.3 min (13,824-point k-mesh for the non-self-consistent bands) on 4 vCPUs (Intel Xeon), summing to 6.8 min.", "Together these used 29 vCPU-minutes."]}}